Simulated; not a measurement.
{"formula": "Nb12RhSn3", "space_group": "Pmmm", "property": "optical response and colour of a metal", "method": {"name": "r²SCAN", "program": "dft", "known_error": "In our tests on 21 metals, its reflectance near 633 nm missed the measured one by 4 percentage points in the median, but by 19 to 28 in copper, TiN and AuAl₂, and in an earlier test by 38 in VN."}, "notes": ["The spectrum is that of independent particles, without local fields or spin–orbit coupling. The free electrons' damping isn't calculated, but taken as 0.1 eV. The transitions between bands are smeared by 0.1 eV, and their lifetimes, which would smooth peaks and dips, are left out.", "A reflectance is a flat surface's at normal incidence, and the colour is that of its mirror reflection in daylight. They and ε are means over polarisations. The film is free-standing and has that mean ε, and the sunlight is AM1.5G. The sphere is far smaller than the wavelength, and a value for a range is a mean over photon energy.", "The lowest plasmon is taken as the first energy at which ε₁ rises through zero with an ε₂ under 2, or under 5 if that zero is sharp. The strongest peak of energy loss can lie far higher. Over 8 eV ε₁ often grazes zero, so the plasmon can be many eV wide, and another zero could have counted. Its energy hasn't been tested against measurement."], "values": {"unscreened_plasma_energy_of_free_electrons_eV": 2.32, "least_unscreened_plasma_energy_over_polarisations_eV": 1.92, "polarisation_of_plasmon_and_onset": "along b", "lowest_plasmon_eV": 19.57, "interband_onset_eV": null, "reflectance_percent": {"450 nm": 56, "550 nm": 62, "633 nm": 65, "650 nm": 65}, "permittivity_at_633_nm": {"ε1": -7.1, "ε2": 31}, "interband_ε2": {"0.5 eV": 115, "0.75 eV": 73, "1 eV": 52, "1.25 eV": 47, "1.5 eV": 39, "2 eV": 29, "3 eV": 17, "5 eV": 10}, "plasmonic_quality_−ε1/ε2_at_633_nm": 0.23, "colour_CIELAB": {"L*": 83, "a*": 0, "b*": 5, "C*": 5}, "sunlight_absorbed_by_an_opaque_piece_percent": 36, "daylight_through_a_10_nm_film_percent": 16, "width_of_hyperbolic_range_eV": 0.0, "absorption_of_a_small_sphere_in_water_um2_per_um3": {"400 to 700 nm": 12, "700 to 1350 nm": 3.3}, "mean_interband_ε2_from_800_to_2500_nm": 61}, "structure": {"cell": {"a": 5.24, "b": 5.259, "c": 10.581}, "sites": [["Nb", "2m", 0, 0.2565, 0], ["Nb", "2n", 0, 0.2425, 0.5], ["Nb", "2s", 0.5, 0, 0.116], ["Nb", "2s", 0.5, 0, 0.3699], ["Nb", "4x", 0.2533, 0.5, 0.2434], ["Rh", "1f", 0.5, 0.5, 0], ["Sn", "1h", 0.5, 0.5, 0.5], ["Sn", "2q", 0, 0, 0.2505]], "relaxed_in": "r²SCAN", "starting_structure": "a calculated one from the Alexandria database"}, "ground_state": {"method": "r²SCAN", "program": "dft", "energy_above_hull_meV_per_atom": 12, "magnetic_order": "none"}, "notes_on_the_results": {"notes": ["The free electrons' plasma energy is 2.32 eV (2.5 along a, 2.5 along b and 1.9 along c). The plasmon is given for light polarised along b, where the crystal conducts best. That polarisation's ε₁ first rises through zero at 1.46 eV, but with an ε₂ of 41 that is too damped to count as a plasmon. The lowest zero that is sharp, or has little loss, is the plasmon at 19.57 eV.", "For light polarised along b, the ε₂ of the transitions between bands is already over 1 at 0.3 eV, the lowest energy that is looked at, so no onset is given. A clear window, in which it stays under 1 just above the plasmon, is looked for only where the plasmon lies under 5 eV.", "The absorption of a small sphere of it in water has no strong, clear peak between 0.5 and 5 eV, but rises to 53 μm² per μm³ by 5 eV. The sphere's plasmon needs ε₁ near −3.5 and a small ε₂.", "From 1.41 eV to 1.69 eV, ε₁ is negative for one polarisation and positive for another, and that is the widest of several such stretches. But to count as hyperbolic it has to be larger in size than ε₂ in both, and no such range is 0.05 eV wide. Within that stretch it comes nearest at 1.53 eV, where ε is −2.6 + 38i along a, 0.16 + 42i along b and 2.5 + 37i along c."]}, "run_times": {"this_property": ["r²SCAN single point with independent-particle optics (16 atoms, 196 k-points, 98-point k-mesh for the optics, 259 bands, k·p interpolation between the k-points): 5.9 min on 4 vCPUs (AMD EPYC)."]}}